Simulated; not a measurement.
{"series": "GaN with n Mg on cation sites and n Si on cation sites, in a cell of 48 formula units, as a film at +2% strain", "what_changes": "the number n", "about": "These values are gathered from the members' own records, and the series may have further members that aren't given here. A pair of members is compared in the methods that have both. The methods disagree on it if two put it in opposite orders, each by more than any stated margin, and it's otherwise too close to tell if one is within that margin. Signs are counted likewise. A percentage is null where the mean size is within the margin. Agreement between methods doesn't show that they're right.", "quantities": [{"quantity": "the wurtzite phase's gap, in eV", "methods_and_checks": ["DFT, from structures that the learned potential PET-MAD proposed. Each semilocal functional has its own relaxations, and any other method is a single point on those of r²SCAN+rVV10. A film is a bulk cell, strained from its own composition's stress-free wurtzite phase. The gap counts a defect's level. The nearest checks against measurements follow. The HSE06 gap, against AlScN, AlBN, AlYN and ZnMgO films: 12% off on 13 values (mark 10%); the changes are 39% off; 7 of 8 go the right way. This missed our marks."], "members": [{"member": "n = 0 (Ga48N48)", "r²SCAN+rVV10": 2.12, "r²SCAN": 2.11, "PBEsol": 1.66, "LDA": 1.9, "HSE06": 3.0, "G₀W₀@r²SCAN": 3.29}, {"member": "n = 4 (Ga40Mg4Si4N48)", "r²SCAN+rVV10": 2.14, "r²SCAN": 2.14, "PBEsol": 1.66, "LDA": 1.88, "HSE06": 3.01}, {"member": "n = 8 (Ga32Mg8Si8N48)", "r²SCAN+rVV10": 2.02, "r²SCAN": 2.01, "PBEsol": 1.53, "LDA": 1.74, "HSE06": 2.9}], "agreement": {"margin": 0.03, "all methods": {"on_each_member's_sign": {"agree": 3, "disagree": 0}, "on_each_pair's_order": {"agree": 2, "disagree": 0, "too_close_to_tell": 1}}, "r²SCAN against r²SCAN+rVV10": {"on_each_member's_sign": {"agree": 3, "disagree": 0}, "on_each_pair's_order": {"agree": 2, "disagree": 0, "too_close_to_tell": 1}, "mean_difference": -0.00667, "mean_absolute_difference_as_percent_of_the_mean_size": 0.3, "mean_absolute_difference_in_changes_between_members_as_percent_of_their_mean_size": 8.3}, "PBEsol against r²SCAN+rVV10": {"on_each_member's_sign": {"agree": 3, "disagree": 0}, "on_each_pair's_order": {"agree": 2, "disagree": 0, "too_close_to_tell": 1}, "mean_difference": -0.477, "mean_absolute_difference_as_percent_of_the_mean_size": 22.8, "mean_absolute_difference_in_changes_between_members_as_percent_of_their_mean_size": 25.0}, "LDA against r²SCAN+rVV10": {"on_each_member's_sign": {"agree": 3, "disagree": 0}, "on_each_pair's_order": {"agree": 2, "disagree": 0, "too_close_to_tell": 1}, "mean_difference": -0.253, "mean_absolute_difference_as_percent_of_the_mean_size": 12.1, "mean_absolute_difference_in_changes_between_members_as_percent_of_their_mean_size": 50.0}, "HSE06 against r²SCAN+rVV10": {"on_each_member's_sign": {"agree": 3, "disagree": 0}, "on_each_pair's_order": {"agree": 2, "disagree": 0, "too_close_to_tell": 1}, "mean_difference": 0.877, "mean_absolute_difference_as_percent_of_the_mean_size": 41.9, "mean_absolute_difference_in_changes_between_members_as_percent_of_their_mean_size": 8.3}}}, {"quantity": "the barrier to uniform reversal by the layered hexagonal structure, in meV per formula unit", "methods_and_checks": ["DFT, from structures that the learned potential PET-MAD proposed. Each semilocal functional has its own relaxations, and any other method is a single point on those of r²SCAN+rVV10. A film is a bulk cell, strained from its own composition's stress-free wurtzite phase. A barrier is its top over the starting state, so it leaves out the larger climb from any lower structure on the way. Barriers have no measured values. The nearest checks against measurements follow, for r²SCAN+rVV10. The steepest slope of a uniform reversal's energy against its polarisation, in stress-free cells, against alloy films' coercive fields: 4.0 times as large on 9 values (mark 50%). This missed our marks. In clamped AlScN it's 6 times. Films switch by nuclei and moving walls. That slope's relative changes, against those of coercive fields: the changes are 39% off; 12 of 14 go the right way. This met our marks."], "members": [{"member": "n = 0 (Ga48N48)", "r²SCAN+rVV10": 486.6, "r²SCAN": 486.4, "PBEsol": 464.2, "LDA": 485.2, "HSE06": 491.6, "RPA@r²SCAN": 494.3}, {"member": "n = 4 (Ga40Mg4Si4N48)", "r²SCAN+rVV10": 444.7, "r²SCAN": 446.8, "PBEsol": 420.1, "LDA": 435.9, "HSE06": 452.9}, {"member": "n = 8 (Ga32Mg8Si8N48)", "r²SCAN+rVV10": 431.5, "r²SCAN": 434.2, "PBEsol": 405.1, "LDA": 417.8, "HSE06": 439.6}], "agreement": {"margin": 2.0, "all methods": {"on_each_member's_sign": {"agree": 3, "disagree": 0}, "on_each_pair's_order": {"agree": 3, "disagree": 0}}, "r²SCAN against r²SCAN+rVV10": {"on_each_member's_sign": {"agree": 3, "disagree": 0}, "on_each_pair's_order": {"agree": 3, "disagree": 0}, "mean_difference": 1.53, "mean_absolute_difference_as_percent_of_the_mean_size": 0.4, "mean_absolute_difference_in_changes_between_members_as_percent_of_their_mean_size": 5.3}, "PBEsol against r²SCAN+rVV10": {"on_each_member's_sign": {"agree": 3, "disagree": 0}, "on_each_pair's_order": {"agree": 3, "disagree": 0}, "mean_difference": -24.5, "mean_absolute_difference_as_percent_of_the_mean_size": 5.4, "mean_absolute_difference_in_changes_between_members_as_percent_of_their_mean_size": 7.3}, "LDA against r²SCAN+rVV10": {"on_each_member's_sign": {"agree": 3, "disagree": 0}, "on_each_pair's_order": {"agree": 3, "disagree": 0}, "mean_difference": -7.97, "mean_absolute_difference_as_percent_of_the_mean_size": 1.8, "mean_absolute_difference_in_changes_between_members_as_percent_of_their_mean_size": 22.3}, "HSE06 against r²SCAN+rVV10": {"on_each_member's_sign": {"agree": 3, "disagree": 0}, "on_each_pair's_order": {"agree": 3, "disagree": 0}, "mean_difference": 7.1, "mean_absolute_difference_as_percent_of_the_mean_size": 1.6, "mean_absolute_difference_in_changes_between_members_as_percent_of_their_mean_size": 5.8}}}, {"quantity": "the barrier on the lowest free path found, in meV per formula unit", "methods_and_checks": ["DFT, from structures that the learned potential PET-MAD proposed. Each semilocal functional has its own relaxations, and any other method is a single point on those of r²SCAN+rVV10. A film is a bulk cell, strained from its own composition's stress-free wurtzite phase. A barrier is its top over the starting state, so it leaves out the larger climb from any lower structure on the way. On a free path the rows of atoms needn't reverse in step, so its barrier depends on the cell's size. The main method is r²SCAN+rVV10. The other methods have only the saddle that is highest in the main one. Barriers have no measured values. The nearest checks against measurements follow, for r²SCAN+rVV10. The steepest slope of a uniform reversal's energy against its polarisation, in stress-free cells, against alloy films' coercive fields: 4.0 times as large on 9 values (mark 50%). This missed our marks. In clamped AlScN it's 6 times. Films switch by nuclei and moving walls. That slope's relative changes, against those of coercive fields: the changes are 39% off; 12 of 14 go the right way. This met our marks."], "members": [{"member": "n = 0 (Ga48N48)", "r²SCAN+rVV10": 114.9, "r²SCAN": 109.5, "PBEsol": 107.8, "LDA": 115.0, "HSE06": 108.0}, {"member": "n = 4 (Ga40Mg4Si4N48)", "r²SCAN+rVV10": 97.6, "r²SCAN": 92.8, "PBEsol": 91.7, "LDA": 97.5, "HSE06": 91.1}, {"member": "n = 8 (Ga32Mg8Si8N48)", "r²SCAN+rVV10": 94.7, "r²SCAN": 90.4, "PBEsol": 87.8, "LDA": 93.0, "HSE06": 88.8}], "agreement": {"margin": 2.0, "all methods": {"on_each_member's_sign": {"agree": 3, "disagree": 0}, "on_each_pair's_order": {"agree": 3, "disagree": 0}}, "r²SCAN against r²SCAN+rVV10": {"on_each_member's_sign": {"agree": 3, "disagree": 0}, "on_each_pair's_order": {"agree": 3, "disagree": 0}, "mean_difference": -4.83, "mean_absolute_difference_as_percent_of_the_mean_size": 4.7, "mean_absolute_difference_in_changes_between_members_as_percent_of_their_mean_size": 5.4}, "PBEsol against r²SCAN+rVV10": {"on_each_member's_sign": {"agree": 3, "disagree": 0}, "on_each_pair's_order": {"agree": 3, "disagree": 0}, "mean_difference": -6.63, "mean_absolute_difference_as_percent_of_the_mean_size": 6.5, "mean_absolute_difference_in_changes_between_members_as_percent_of_their_mean_size": 5.9}, "LDA against r²SCAN+rVV10": {"on_each_member's_sign": {"agree": 3, "disagree": 0}, "on_each_pair's_order": {"agree": 3, "disagree": 0}, "mean_difference": -0.567, "mean_absolute_difference_as_percent_of_the_mean_size": 0.6, "mean_absolute_difference_in_changes_between_members_as_percent_of_their_mean_size": 8.9}, "HSE06 against r²SCAN+rVV10": {"on_each_member's_sign": {"agree": 3, "disagree": 0}, "on_each_pair's_order": {"agree": 3, "disagree": 0}, "mean_difference": -6.43, "mean_absolute_difference_as_percent_of_the_mean_size": 6.3, "mean_absolute_difference_in_changes_between_members_as_percent_of_their_mean_size": 5.0}}}, {"quantity": "the polarisation that reverses by the layered hexagonal structure, in μC/cm²", "methods_and_checks": ["DFT, from structures that the learned potential PET-MAD proposed. Each semilocal functional has its own relaxations, and any other method is a single point on those of r²SCAN+rVV10. A film is a bulk cell, strained from its own composition's stress-free wurtzite phase. The nearest checks against measurements follow, for r²SCAN+rVV10. The polarisation, against the remanent one of AlScN, AlBN, AlYN, AlGdN, GaScN and ZnMgO films: 7% off on 15 values (mark 10%); the changes are 37% off; 6 of 6 go the right way. This met our marks."], "members": [{"member": "n = 0 (Ga48N48)", "r²SCAN+rVV10": 126.8, "r²SCAN": 126.2, "PBEsol": 126.3, "LDA": 128.9}, {"member": "n = 4 (Ga40Mg4Si4N48)", "r²SCAN+rVV10": 127.3, "r²SCAN": 126.9, "PBEsol": 127.0, "LDA": 129.4}, {"member": "n = 8 (Ga32Mg8Si8N48)", "r²SCAN+rVV10": 126.7, "r²SCAN": 126.4, "PBEsol": 126.2, "LDA": 128.6}], "agreement": {"margin": 0.3, "all methods": {"on_each_member's_sign": {"agree": 3, "disagree": 0}, "on_each_pair's_order": {"agree": 2, "disagree": 0, "too_close_to_tell": 1}}, "r²SCAN against r²SCAN+rVV10": {"on_each_member's_sign": {"agree": 3, "disagree": 0}, "on_each_pair's_order": {"agree": 2, "disagree": 0, "too_close_to_tell": 1}, "mean_difference": -0.433, "mean_absolute_difference_as_percent_of_the_mean_size": 0.3, "mean_absolute_difference_in_changes_between_members_as_percent_of_their_mean_size": 50.0}, "PBEsol against r²SCAN+rVV10": {"on_each_member's_sign": {"agree": 3, "disagree": 0}, "on_each_pair's_order": {"agree": 2, "disagree": 0, "too_close_to_tell": 1}, "mean_difference": -0.433, "mean_absolute_difference_as_percent_of_the_mean_size": 0.3, "mean_absolute_difference_in_changes_between_members_as_percent_of_their_mean_size": 33.3}, "LDA against r²SCAN+rVV10": {"on_each_member's_sign": {"agree": 3, "disagree": 0}, "on_each_pair's_order": {"agree": 2, "disagree": 0, "too_close_to_tell": 1}, "mean_difference": 2.03, "mean_absolute_difference_as_percent_of_the_mean_size": 1.6, "mean_absolute_difference_in_changes_between_members_as_percent_of_their_mean_size": 33.3}}}]}